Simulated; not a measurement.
{"formula": "C", "space_group": "P6_3/mmc", "property": "relaxed structure and ground state", "method": {"name": "r²SCAN0", "program": "dft", "in_general": "The crystal is relaxed with density functional theory in a plane-wave PAW code, using r²SCAN0, a hybrid of r²SCAN with a quarter of exact exchange, with spin. DFT starts from a learned potential's guess (PET-MAD or PET-OMat) where that lies near the starting structure, and from the starting structure too where the guess goes far. A few collinear magnetic orders are tried wherever a moment survives, and the relaxation keeps the starting symmetry unless such an order lowers it. All this is at 0 K, for perfectly ordered crystals, without zero-point energy, spin–orbit coupling, a Hubbard U or long-range dispersion forces. Here r²SCAN relaxes each crystal first and searches its magnetic orders. r²SCAN0 then relaxes it again on a coarser k-mesh, and its energy is corrected to the usual mesh by the change that r²SCAN shows between the two. In HSE06, where we tested it, that leaves an error of about 2 meV per atom in an insulator, and up to 20 in a metal. Where both functionals give a crystal no moments and a gap of over 0.15 eV, and r²SCAN shows that the coarser mesh displaces its structure, that is corrected in the same way."}, "structure": {"cell": {"a": 2.443, "c": 7.118}, "sites": [["C", "2b", 0, 0, 0.25], ["C", "2c", "1/3", "2/3", 0.25]], "relaxed_in": "r²SCAN0", "starting_structure": "a measured one from the Crystallography Open Database", "before_relaxation": {"space_group": "P6_3/mmc", "cell": {"a": 2.464, "c": 6.711}, "sites": [["C", "2b", 0, 0, 0.25], ["C", "2c", "1/3", "2/3", 0.25]]}}, "values": {"volume_Å3_per_atom": 9.2, "density_g_per_cm3": 2.17, "formation_energy_eV_per_atom": 0.0, "magnetic_order": "none"}, "measured": ["Measured at an unlisted temperature: a = 2.464 Å and c = 6.711 Å (Trucano and Chen, Nature, 1975; COD 9011577). The relaxed volume is 4.3% larger."], "notes_on_the_results": {"notes": ["Relaxed C: space group P6_3/mmc, 4 atoms in the primitive cell, 9.20 Å³ per atom, 2.17 g/cm³", "Neighbours: C1 has 3 C at 1.41 Å. C2 has 3 C at 1.41 Å.", "The strongest bonds, judged by their lengths, form layers, and the shortest contact between those is C–C at 3.56 Å.", "DFT ends in this structure both from the starting structure and from a learned potential's guess.", "Formation energy: 0.000 eV per atom, from graphite (space group P6_3/mmc).", "Magnetism: no moments.", "r²SCAN had relaxed the crystal to 9.22 Å³ per atom.", "Band gap (r²SCAN0): not settled. The run ends with no gap, but an unscreened hybrid keeps a slight overlap of bands that its start had, so a gap of a few tenths of an eV isn't ruled out."]}, "run_times": {"this_calculation": ["r²SCAN single point, 4 runs (4 atoms): from 1 s (845 k-points) to 3 s (7,290 k-points) on 4 vCPUs (AMD EPYC), summing to 10 s.", "r²SCAN relaxation, 4 runs (4 atoms): from 2 s (192 k-points, 4 steps) to 8 s (1,125 k-points, 10 steps) on 4 vCPUs (AMD EPYC), summing to 17 s.", "r²SCAN relaxation (4 atoms, 7,290 k-points, 5 steps): 7 s on 16 vCPUs (Intel Xeon).", "r²SCAN0 relaxation (4 atoms, 845 k-points, 6 steps): 3.1 min on 16 vCPUs (Intel Xeon).", "r²SCAN single point with band energies, 4 runs (4 atoms, 1,536 k-points): from 1 s (bands at 14 k-points) to 5 s (bands at 1,314 k-points) on 4 vCPUs (AMD EPYC), summing to 10 s.", "r²SCAN0 single point (4 atoms, 484 k-points): 6 s on 16 vCPUs (AMD EPYC).", "r²SCAN0 single point with band energies (4 atoms, 484 k-points, bands at 2 k-points): 7 s on 16 vCPUs (AMD EPYC).", "Together these used 58 vCPU-minutes."]}}